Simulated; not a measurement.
{"formula": "RbPbHgBr5", "space_group": "C2/c", "property": "electric field gradients and quadrupole couplings", "method": {"name": "r²SCAN+rVV10", "program": "dft", "known_error": "These runs use's own PAW data, which differ from the ground state's."}, "notes": ["The gradients are for atoms at rest. Vzz is the tensor's principal value of largest size. A coupling is the size of eQVzz/h, for the isotope's tabulated quadrupole moment Q (Stone, IAEA, INDC(NDS)-0833, 2021). A site's number counts its element's sites in the structure's order.", "Spin–orbit coupling is left out, which can move the gradients at and beside Pb and Hg. In our tests it moved some heavy elements' by next to nothing, and Bi's in Bi₂Se₃ by over half.", "We haven't compared a gradient at Pb and Hg with measurement, so the known error doesn't cover it.", "The remaining notes are on the crystal's structure and ground state.", "Without spin–orbit coupling, the gap in r²SCAN+rVV10 of a halide of Tl or Pb is typically about 10% too narrow.", "With spin–orbit coupling a gap in r²SCAN+rVV10 is usually too narrow, so it needn't be nearer the real one than the gap without."], "structure": {"cell": {"a": 9.56, "b": 12.912, "c": 10.5, "beta": 112.69}, "sites": [["Rb", "4e", 0, 0.3578, 0.25], ["Pb", "4a", 0, 0, 0], ["Hg", "4e", 0, 0.6843, 0.25], ["Br", "4e", 0, 0.0984, 0.25], ["Br", "8f", 0.1294, 0.2133, 0.6096], ["Br", "8f", 0.1781, 0.4333, 0.96]], "relaxed_in": "r²SCAN+rVV10", "starting_structure": "a calculated one from the Alexandria database"}, "values": {"sites": {"Rb": {"Vzz_1e21_V_per_m2": 3.52, "asymmetry": 0.08, "isotope": "87Rb", "quadrupole_coupling_size_MHz": 11.4, "highest_NQR_line_MHz": 5.69}, "Pb": {"Vzz_1e21_V_per_m2": -19.2, "asymmetry": 0.04}, "Hg": {"Vzz_1e21_V_per_m2": -10.9, "asymmetry": 0.33, "Vzz_axis": "at 38° to its shortest bond (to Br)", "isotope": "201Hg", "quadrupole_coupling_size_MHz": 102, "highest_NQR_line_MHz": 51.8}, "Br1": {"Vzz_1e21_V_per_m2": 14.0, "asymmetry": 0.73, "isotope": "79Br", "quadrupole_coupling_size_MHz": 105, "highest_NQR_line_MHz": 56.8}, "Br2": {"Vzz_1e21_V_per_m2": 28.0, "asymmetry": 0.43, "isotope": "79Br", "quadrupole_coupling_size_MHz": 209, "highest_NQR_line_MHz": 107}, "Br3": {"Vzz_1e21_V_per_m2": 26.1, "asymmetry": 0.39, "isotope": "79Br", "quadrupole_coupling_size_MHz": 195, "highest_NQR_line_MHz": 99.8}}}, "ground_state": {"method": "r²SCAN+rVV10", "program": "dft", "energy_above_hull_meV_per_atom": 61, "magnetic_order": "none"}, "run_times": {"this_property": ["r²SCAN+rVV10 single point with electric field gradients (16 atoms, 84 k-points): 1.9 min on 4 vCPUs (Intel Xeon)."]}}